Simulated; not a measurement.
{"formula": "V2AlC", "space_group": "R3m", "property": "surface energy and work function", "of": {"face": "(0 1 -1 2)", "terminations": ["Al, with V at 0.28 Å beneath it as cut", "V, with C at 0.53 Å, V at 1.06 Å and Al at 1.34 Å beneath it as cut"]}, "method": {"name": "r²SCAN on a slab", "program": "dft", "known_error": "In our r²SCAN tests, work functions were 0.2 eV too low on average and up to 0.7 (37 faces of 16 crystals), and five elements' mean surface energies within 21% of measurement; compounds' are untested."}, "notes": ["The surface stress is rough: in our test on one face of a metal, it went from 0.8 to 1.9 N/m with the mesh and the thickness.", "The cut breaks 30.7 V–V (2.80 to 2.88 Å), 10.2 Al–Al (2.88 Å), 10.2 V–Al (2.72 to 2.74 Å) and 10.2 V–C (2.01 Å) bonds per nm², for the two new faces together.", "The slab's two sides differ, so its energy and stress are their means, and any pair of numbers is in the order of the terminations.", "The slab is bare and stoichiometric. A learned potential (PET-OMat) chose its cut and starting positions, from which r²SCAN relaxed it, with its middle held. A reconstruction may have been missed, and no other thickness was tried."], "caution": "The crystal's structure or ground state is in some doubt; see the notes after the results.", "values": {"mean_surface_energy_J_per_m2": 2.33, "work_function_eV": [4.27, 3.85], "mean_tensile_surface_stress_averaged_over_directions_N_per_m": 0.9, "outer_atoms_move_out_from_slab_middle_A": [{"Al": -0.14}, {"V": -0.27}]}, "structure": {"cell": {"a": 2.881, "c": 19.746}, "sites": [["V", "3a", 0, 0, 0], ["V", "3a", 0, 0, 0.2194], ["Al", "3a", 0, 0, 0.4424], ["C", "3a", 0, 0, 0.6099]], "relaxed_in": "r²SCAN", "starting_structure": "a calculated one from the Alexandria database", "slab": {"atoms": 24, "thickness_A": 14.5, "surface_cell": {"a": 2.88, "b": 6.79, "gamma": 90.0}}}, "ground_state": {"method": "r²SCAN", "program": "dft", "energy_above_hull_meV_per_atom": 16, "magnetic_order": "none"}, "notes_on_the_results": {"notes": ["The remaining notes are on the crystal's structure and ground state.", "The crystal lies 16 meV per atom above another structure of this formula, one from the Materials Project in space group P6_3/mmc."]}, "run_times": {"this_property": ["The learned potential PET-OMat, first guess at the structure, which DFT may not use (4 atoms): 11 s on 4 vCPUs (AMD EPYC).", "The learned potential PET-OMat, screening and relaxations of candidate slabs, 3 runs (at most 112 atoms): from 28 s (1 face) to 3.0 min (13 faces) on 16 vCPUs (Intel Xeon), summing to 4.2 min.", "r²SCAN relaxation in a fixed cell (8 atoms, 169 k-points, cell with vacuum, 4 steps): 17 s on 4 vCPUs (AMD EPYC).", "r²SCAN relaxation in a fixed cell, 2 runs (24 atoms, 78 k-points, cell with vacuum, 5 steps): 39 to 62 s each on 16 vCPUs (AMD EPYC).", "r²SCAN single point, 4 runs: from 18 s (8 atoms, 361 k-points, cell with vacuum) to 63 s (4 atoms, 4,104 k-points) on 4 vCPUs (AMD EPYC), summing to 2.8 min.", "r²SCAN single point, 2 runs (24 atoms, 152 k-points, cell with vacuum): 54 to 60 s each on 16 vCPUs (AMD EPYC).", "Together these used 2.3 vCPU-hours.", "These runs were for 3 cuts of its faces together."]}}